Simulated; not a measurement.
{"formula": "Ti6CrCo5", "space_group": "Cmmm", "property": "relaxed structure and formation energy", "method": {"name": "r²SCAN", "program": "dft", "known_error": "On magnetic metals in our tests, it missed measured formation enthalpies by 0.08 eV per atom and volumes by 2% on average. Its competing phases and elements may have used any of our builds. Put on one zero, their energies agreed within 0.13 meV per atom in nine of ten, but about one magnetic run in fifty ended in another state."}, "notes": ["A learned potential took the relaxation's first steps, and DFT finished it. No distortion of lower symmetry was looked for, except any that an order of spins or orbitals brings, so the crystal may be unstable against one.", "The hull is built from a list of measured and predicted phases of these elements, in the same method. Most of those were relaxed by a learned potential and then loosely by DFT, which in a few left the potential's cell as it was.", "In our tests the cohesive energies of 22 transition metals missed by 0.4 eV per atom on average, and a compound carries its elements' errors in proportion.", "The states at the Fermi level are averaged over about 0.1 eV.", "A label such as Ti1 counts that element's sites, in the structure's order.", "Our list of phases has no other structure of this formula, so none was compared.", "r²SCAN puts the magnetic metals Cr, Fe and Co too low in energy beside many of their compounds, so one that has been made can seem unstable, most of all where that element is among its competing phases. In our tests, the formation energies of CoSb, Co₂P, Zr₂Co, HfCo₂, FeGe, FeSi and Cr₃Si lay about 0.1 to 0.2 eV per atom above measured ones, but those of Pt's alloys with Cr or Fe (CrPt₃, FePt, FePt₃ and Fe₃Pt) lay about as far below.", "r²SCAN can give a metal moments that are too large, or that the real one lacks, and can choose the wrong order."], "structure": {"cell": {"a": 4.228, "b": 12.655, "c": 5.965}, "sites": [["Ti", "4k", 0, 0, 0.2475], ["Ti", "8n", 0, 0.3348, 0.2488], ["Cr", "2b", 0.5, 0, 0], ["Co", "2c", 0.5, 0, 0.5], ["Co", "4i", 0, 0.1678, 0], ["Co", "4j", 0, 0.1674, 0.5]], "relaxed_in": "r²SCAN", "before_relaxation": {"source": "a calculated one from the Alexandria database", "space_group": "Cmmm", "cell": {"a": 4.212, "b": 12.614, "c": 5.96}, "sites": [["Ti", "4k", 0, 0, 0.2483], ["Ti", "8n", 0, 0.3345, 0.2494], ["Cr", "2b", 0.5, 0, 0], ["Co", "2c", 0.5, 0, 0.5], ["Co", "4i", 0, 0.1685, 0], ["Co", "4j", 0, 0.1675, 0.5]]}}, "values": {"formation_energy_eV_per_atom": -0.32, "energy_above_hull_meV_per_atom": 20, "cohesive_energy_eV_per_atom": 4.92, "band_gap_eV": 0.0, "states_at_fermi_level_per_eV_per_atom": 0.48, "unenhanced_sommerfeld_coefficient_mJ_per_K2_per_mol_of_atoms": 1.12, "density_g_per_cm3": 6.6, "volume_Å3_per_atom": 13.3, "magnetic_order": "ferromagnetic", "kind_of_order_is_decided_in_this_method": true, "net_moment_μB_per_formula_unit": 3.02, "dimensions_of_bonding": 3, "is_polar": false, "nearest_neighbours_Å": {"Ti–Cr": 2.56, "Ti–Co": 2.57}, "neighbours": {"Ti1": "2 Cr at 2.58 Å, 6 Co (2 at 2.59 and 4 at 2.60 Å) and 6 Ti (1 at 2.95, 4 at 2.97 and 1 at 3.01 Å)", "Ti2": "1 Cr at 2.56 Å, 7 Co (1 at 2.57, 3 at 2.58 and 3 at 2.59 Å) and 6 Ti (3 at 2.97, 1 at 3.00 and 2 at 3.01 Å)", "Cr": "8 Ti (4 at 2.56 and 4 at 2.58 Å) and 6 Co (2 at 2.98 and 4 at 3.00 Å)", "Co1": "8 Ti (4 at 2.57 and 4 at 2.60 Å), 2 Cr at 2.98 Å and 4 Co at 2.99 Å", "Co2": "8 Ti (6 at 2.58 and 2 at 2.59 Å), 4 Co (2 at 2.97 and 2 at 2.98 Å) and 2 Cr at 3.00 Å", "Co3": "8 Ti (6 at 2.59 and 2 at 2.60 Å) and 6 Co (2 at 2.97, 2 at 2.98 and 2 at 2.99 Å)"}, "lowest_mixture_of_other_formulas": [{"formula": "TiCo", "space_group": "Pm-3m", "share_of_atoms": 0.833, "formation_energy_eV_per_atom": -0.408, "structure_is_from": "the Materials Project"}, {"formula": "Cr", "share_of_atoms": 0.083}, {"formula": "Ti", "share_of_atoms": 0.083}], "energy_above_that_mixture_meV_per_atom": 20}, "notes_on_the_results": {"notes": ["The formation energy is relative to ω-Ti (lower in r²SCAN than its usual form), antiferromagnetic bcc Cr and ferromagnetic fcc Co (lower in r²SCAN than its usual form).", "The relaxed crystal is itself among the listed phases, one from Alexandria."]}, "run_times": {"relaxation_and_ground_state": ["The learned potential PET-OMat, first guess at the structure, which DFT may not use (12 atoms): 12 s on 4 vCPUs (Intel Xeon).", "r²SCAN single point, 31 runs: from 14 s (12 atoms, 192 k-points, light settings) to 6.5 min (24 atoms, 288 k-points, spin-polarised) on 4 vCPUs, summing to 40 min.", "r²SCAN single point, 3 runs (24 atoms, 96 k-points, spin-polarised, light settings): 26 to 37 s each on 16 vCPUs, summing to 93 s.", "r²SCAN single point, 2 runs (24 atoms, 96 k-points, spin-polarised, light settings): 4 s each on one H100 GPU.", "r²SCAN relaxation, 2 runs (spin-polarised, 5 steps): 49 s (24 atoms, 162 k-points) and 69 s (12 atoms, 270 k-points) on 16 vCPUs (AMD EPYC).", "r²SCAN relaxation, 2 runs (spin-polarised): 6 s (12 atoms, 192 k-points, 7 steps) and 9 s (24 atoms, 150 k-points, 6 steps) on one H100 GPU.", "r²SCAN single point, 2 runs (12 atoms, spin-polarised, light settings): 1.7 min (200 k-points) and 1.8 min (192 k-points) on 4 vCPUs (Intel Xeon 6975P-C).", "r²SCAN single point with band energies (12 atoms, 540 k-points, bands at 244 k-points, spin-polarised): 4 s on one H100 GPU.", "Together these used 3.8 vCPU-hours and 26 s of an H100."]}}